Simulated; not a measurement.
{"formula": "NaLaMgWO6", "space_group": "C2/m", "property": "Raman spectrum", "method": {"name": "harmonic modes at Γ, from force constants, Born charges and Raman tensors by perturbation theory in r²SCAN, with Placzek's formula for a powder's areas at 532 nm and 300 K, off resonance", "program": "The DFT code, with our own scripts for the modes, their symmetries and their areas", "known_error": "In our tests on 40 insulators, half of 110 measured Raman lines were met within 1.4%, and nine in ten within 7%; none of those crystals had an imaginary mode at Γ."}, "notes": ["Strongest means of largest area. Widths aren't calculated, and a narrow line may stand taller.", "A mode whose frequency is imaginary or zero has no Raman strength.", "Only a few kinds of bond are examined in naming a mode's motion, so it may also stretch others.", "A negative frequency is an imaginary one.", "The values leave out spin–orbit coupling.", "The remaining notes are on the crystal's structure and ground state.", "In a wide-gap oxide of Ti, V, Nb, Ta, Mo or W, the gap in r²SCAN is typically 0 to 15% below the measured edge of absorption, by our tests."], "caution": "Some of these results are doubtful; see the notes after them.", "values": {"lines_allowed_by_symmetry": 30, "strongest_line_cm-1": null, "strongest_line_percent_of_area": null, "strongest_line_efficiency_1e-9_per_cm_per_sr": null, "total_efficiency_1e-9_per_cm_per_sr": null, "lines": [{"frequency_cm-1": -53, "symmetry": "Bg", "area_percent_of_strongest": null, "kinetic_energy_and_motion": "O 93%; turns WO₆ groups"}, {"frequency_cm-1": -50, "symmetry": "Bg", "area_percent_of_strongest": null, "kinetic_energy_and_motion": "O 90%; turns WO₆ groups"}, {"frequency_cm-1": 96, "symmetry": "Ag", "area_percent_of_strongest": null, "kinetic_energy_and_motion": "W 55%, La 27%"}, {"frequency_cm-1": 97, "symmetry": "Bg", "area_percent_of_strongest": null, "kinetic_energy_and_motion": "La 61%, W 19%"}, {"frequency_cm-1": 100, "symmetry": "Bg", "area_percent_of_strongest": null, "kinetic_energy_and_motion": "La 47%, Na 27%, W 24%"}, {"frequency_cm-1": 131, "symmetry": "Ag", "area_percent_of_strongest": null, "kinetic_energy_and_motion": "W 59%, O 20%, La 15%; shifts WO₆ groups"}, {"frequency_cm-1": 134, "symmetry": "Bg", "area_percent_of_strongest": null, "kinetic_energy_and_motion": "Na 67%, La 24%"}, {"frequency_cm-1": 139, "symmetry": "Bg", "area_percent_of_strongest": null, "kinetic_energy_and_motion": "Na 73%"}, {"frequency_cm-1": 141, "symmetry": "Ag", "area_percent_of_strongest": null, "kinetic_energy_and_motion": "La 39%, W 37%, O 18%"}, {"frequency_cm-1": 147, "symmetry": "Bg", "area_percent_of_strongest": null, "kinetic_energy_and_motion": "La 47%, W 23%, O 17%"}, {"frequency_cm-1": 158, "symmetry": "Ag", "area_percent_of_strongest": null, "kinetic_energy_and_motion": "Na 84%"}, {"frequency_cm-1": 209, "symmetry": "Ag", "area_percent_of_strongest": null, "kinetic_energy_and_motion": "O 89%; turns WO₆ groups"}, {"frequency_cm-1": 260, "symmetry": "Bg", "area_percent_of_strongest": null, "kinetic_energy_and_motion": "O 87%; bends WO₆ groups"}, {"frequency_cm-1": 266, "symmetry": "Ag", "area_percent_of_strongest": null, "kinetic_energy_and_motion": "O 80%; bends WO₆ groups"}, {"frequency_cm-1": 284, "symmetry": "Ag", "area_percent_of_strongest": null, "kinetic_energy_and_motion": "O 81%; bends WO₆ groups"}, {"frequency_cm-1": 318, "symmetry": "Ag", "area_percent_of_strongest": null, "kinetic_energy_and_motion": "Mg 66%, O 30%; stretches Mg–O"}, {"frequency_cm-1": 327, "symmetry": "Bg", "area_percent_of_strongest": null, "kinetic_energy_and_motion": "O 57%, Mg 39%"}, {"frequency_cm-1": 334, "symmetry": "Ag", "area_percent_of_strongest": null, "kinetic_energy_and_motion": "O 60%, Mg 39%"}, {"frequency_cm-1": 405, "symmetry": "Bg", "area_percent_of_strongest": null, "kinetic_energy_and_motion": "Mg 43%, O 40%"}, {"frequency_cm-1": 415, "symmetry": "Ag", "area_percent_of_strongest": null, "kinetic_energy_and_motion": "O 52%, Mg 34%; bends WO₆ groups"}, {"frequency_cm-1": 439, "symmetry": "Ag", "area_percent_of_strongest": null, "kinetic_energy_and_motion": "O 93%; bends WO₆ groups"}, {"frequency_cm-1": 456, "symmetry": "Bg", "area_percent_of_strongest": null, "kinetic_energy_and_motion": "O 95%; bends WO₆ groups"}, {"frequency_cm-1": 459, "symmetry": "Bg", "area_percent_of_strongest": null, "kinetic_energy_and_motion": "O 98%; bends WO₆ groups"}, {"frequency_cm-1": 475, "symmetry": "Ag", "area_percent_of_strongest": null, "kinetic_energy_and_motion": "O 82%; bends WO₆ groups"}, {"frequency_cm-1": 495, "symmetry": "Ag", "area_percent_of_strongest": null, "kinetic_energy_and_motion": "O 98%; stretches W–O antisymmetrically"}, {"frequency_cm-1": 578, "symmetry": "Ag", "area_percent_of_strongest": null, "kinetic_energy_and_motion": "O 99%; stretches W–O antisymmetrically"}, {"frequency_cm-1": 654, "symmetry": "Bg", "area_percent_of_strongest": null, "kinetic_energy_and_motion": "O 95%; stretches W–O antisymmetrically"}, {"frequency_cm-1": 679, "symmetry": "Ag", "area_percent_of_strongest": null, "kinetic_energy_and_motion": "O 95%; stretches W–O antisymmetrically"}, {"frequency_cm-1": 766, "symmetry": "Ag", "area_percent_of_strongest": null, "kinetic_energy_and_motion": "O 93%; stretches W–O antisymmetrically"}, {"frequency_cm-1": 879, "symmetry": "Ag", "area_percent_of_strongest": null, "kinetic_energy_and_motion": "O 99%; stretches W–O"}], "optical_modes_by_where_symmetry_allows_them": {"Raman": "17Ag + 13Bg", "infrared": "10Au + 17Bu"}, "mean_electronic_permittivity": 4.1}, "structure": {"cell": {"a": 7.768, "b": 7.857, "c": 7.874, "beta": 90.13}, "sites": [["Na", "4g", 0, 0.248, 0], ["La", "4h", 0, 0.2469, 0.5], ["Mg", "4i", 0.252, 0, 0.7547], ["W", "4i", 0.2486, 0, 0.2331], ["O", "4i", 0.0101, 0, 0.2062], ["O", "4i", 0.1969, 0, 0.4941], ["O", "4i", 0.3027, 0, 0.009], ["O", "4i", 0.4902, 0, 0.3083], ["O", "8j", 0.2517, 0.2406, 0.2671]], "relaxed_in": "r²SCAN", "starting_structure": "a measured one from the Crystallography Open Database"}, "ground_state": {"method": "r²SCAN", "program": "dft", "energy_above_hull_meV_per_atom": 0, "magnetic_order": "none"}, "notes_on_the_results": {"notes": ["By the unsettled areas, the line of largest area above 50 cm⁻¹, at 879 cm⁻¹ and of symmetry Ag, has an efficiency of 276 × 10⁻⁹ per cm and steradian, and 31% of the area of all the lines above 50 cm⁻¹. Together, they have 882 × 10⁻⁹ per cm and steradian.", "No strongest line or area counts as a value, since the structure is unstable as calculated.", "In the vibration at 879 cm⁻¹, with the largest move of an atom taken as 0.1 Å, the first-order changes of length include +0.03 to +0.10 Å for W–O (1.81 to 2.10 Å long, and changing most at 1.81) and −0.09 to −0.03 Å for Mg–O (2.04 to 2.10 Å long, and changing most at 2.04).", "For the three strongest lines by the unsettled areas, the sites with at least 15% of the kinetic energy are: O3 (47%), O5 (23%) and O1 (18%) in the Ag line at 879 cm⁻¹; O5 (44%) and O4 (27%) in the Bg line at 459 cm⁻¹; O2 (41%) and O5 (39%) in the Bg line at 456 cm⁻¹. An element's sites are numbered in the structure's order.", "An imaginary frequency means that in r²SCAN the crystal would distort along that vibration. Moving the atoms along the vibration at 53i cm⁻¹ would lower the space group to P-1.", "The polar mode at 28 cm⁻¹ is so soft that a small error in the forces would move it far.", "Its harmonic spectrum, by frozen waves, has a mode of 53i cm⁻¹ at Γ, so the crystal may distort at 0 K, and all of this is for the undistorted structure."]}, "run_times": {"this_property": ["r²SCAN DFPT Γ-point phonons, permittivity and Born charges with their ground state (20 atoms, 32 k-points, further k-points of its own for the field's response): 2.0 min on 4 vCPUs (Intel Xeon Platinum 8488C).", "r²SCAN DFPT Raman tensors and χ⁽²⁾ with their ground state (20 atoms, 18 k-points, 48-point k-mesh for the density and further k-points of its own for the field's response): 2.2 min on 16 vCPUs (Intel Xeon).", "Together these used 43 vCPU-minutes."]}}